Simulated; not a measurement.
{"formula": "Cs4Y3USe8", "space_group": "R-3m", "property": "magnetic ground state among collinear orders", "method": {"name": "r²SCAN+rVV10", "program": "dft", "known_error": "On compounds of Ce, Yb and the actinides in our tests, it told rightly whether a magnet has a net moment or is an antiferromagnet in 29 of 41, and gave moments to 30 of 43 that have no magnetic order."}, "notes": ["The moments are spins alone, and a site's is that within a sphere whose radius is about 0.4 of its atom's shortest bond.", "The values with spin–orbit coupling rest on a further run, with no atom moved and the spins started along c. All the others leave it out. A small change in an actinide's spin doesn't show that the coupling matters little.", "A partly filled 5f shell has several states in r²SCAN, and a calculation can end in one that is up to 0.1 eV per atom above the lowest, with another gap and another ranking of the magnetic orders.", "The moments on uranium are the spins alone, without the orbital moment, which opposes the spin and is usually as large or larger. The real moments on uranium, and their order, may be quite different, or they may vanish.", "r²SCAN puts the filled 5f levels of uranium too high and the empty ones too low, so the real gap may be much wider than r²SCAN's."], "caution": "Some of these results are doubtful; see the notes after them.", "structure": {"cell": {"a": 8.49, "c": 24.981}, "sites": [["Cs", "3a", 0, 0, 0], ["Cs", "9e", 0.5, 0, 0], ["Y", "9d", 0.5, 0, 0.5], ["U", "3b", 0, 0, 0.5], ["Se", "6c", 0, 0, 0.2288], ["Se", "18h", 0.1636, 0.8364, 0.1038]], "relaxed_in": "r²SCAN+rVV10", "starting_structure": "a calculated one from the Alexandria database"}, "values": {"magnetic_order": "ferromagnetic", "kind_of_order_is_decided_in_this_method": false, "net_moment_μB_per_formula_unit": 3.0, "magnetisation_T": 0.067, "site_moments_μB": {"U": 2.63}, "with_spin_orbit": {"sizes_of_spin_moments_μB": {"U": 2.53}, "net_spin_moment_μB_per_formula_unit": 2.88}, "without_it_on_the_same_k_points": {"sizes_of_spin_moments_μB": {"U": 2.63}, "net_spin_moment_μB_per_formula_unit": 3.0}, "list_of_orders": [{"order": "parallel spins", "energy_meV_per_magnetic_atom": 0}, {"order": "spins opposed in none of the U–U pairs at 8.49 Å and all at 9.66 Å", "energy_meV_per_magnetic_atom": 0.1}, {"order": "spins opposed in 2/3 of the U–U pairs at 8.49 Å and 1/3 at 9.66 Å", "energy_meV_per_magnetic_atom": 2.2}, {"order": "spins opposed in 2/3 of the U–U pairs at 8.49 Å and 2/3 at 9.66 Å", "energy_meV_per_magnetic_atom": 2.4}]}, "ground_state": {"method": "r²SCAN+rVV10", "program": "dft", "energy_above_hull_meV_per_atom": 6}, "notes_on_the_results": {"notes": ["By their coarse meshes of k-points, the list's energies can be several meV off.", "The magnetic order is undecided, since the lowest states are too close to rank with confidence. One of them has opposed spins and no net moment, and the values are for another.", "This is the lowest state found from five collinear starts. The list's distances and energies, per U, are from rougher runs with fewer k-points, on the structure relaxed from parallel spins. With the full k-points, and relaxed only where that promised a gain, the best other state lies 0.1 meV per U higher. The list leaves out the state without moments, which lies at +1857."]}}